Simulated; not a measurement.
{"material": "amorphous Ti₆₁Hf₃₁Pb₈ oxide", "nominal_atomic_percent": {"Hf": 10.62, "O": 65.75, "Pb": 2.74, "Ti": 20.89}, "how_its_cells_were_made": "The learned potential PET-MAD-S 1.6 cooled 6 melts of about 101 atoms (starting temperature 3700 to 4200 K) at 81 to 93 K/ps, with its pressure corrected to DFT's, to 45% of their starting temperature, and then to 300 K in a few ps. VASP, in r²SCAN+rVV10 without spin, then relaxed each glass's atoms and volume at 0 K. Springs kept the hot anions from pairing. So fast a quench leaves more disorder than a real glass has, and the composition may really crystallise or unmix.", "cell": "Number 5 of 6. One cell's values scatter about the glass's.", "atoms_in_the_cell": {"Hf": 10, "O": 65, "Pb": 3, "Ti": 21}, "structure": {"method": "A learned potential's quench, last relaxed in r²SCAN+rVV10 by our DFT code.", "cubic_cell_side_angstrom": 10.539, "positions_angstrom": {"Hf": [[4.08, 2.42, 8.86], [3.65, 9.11, 8.47], [1.63, 3.95, 7.07], [7.71, 7.39, 2.24], [5.58, 0.47, 0.9], [0.3, 10.1, 8.71], [0.67, 6.73, 9.08], [0.58, 6.21, 4.89], [8.51, 4.15, 4.16], [3.1, 0.62, 3.42]], "O": [[1.12, 7.08, 3.04], [3.55, 0.45, 1.45], [3.6, 4.31, 7.65], [3.63, 6.51, 3.7], [9.24, 5.74, 5.46], [0.06, 4.38, 3.86], [9.55, 5.61, 9.51], [7.77, 4.05, 6.15], [1.25, 6.66, 0.59], [2.25, 2.08, 7.9], [7.67, 8.71, 3.77], [3.98, 9.33, 3.95], [5.67, 7.63, 4.62], [1.32, 1.78, 2.77], [8.78, 10.06, 8.87], [3.44, 7.88, 1.35], [10.31, 0.34, 6.8], [9.4, 6.33, 1.79], [7.49, 4.41, 8.42], [5.64, 1.42, 9.67], [2.07, 9.94, 7.34], [1.58, 2.43, 5.55], [3.52, 5.31, 0.51], [8.69, 3.57, 2.14], [1.74, 10.42, 4.88], [7.58, 1.31, 7.09], [0.15, 3.72, 0.51], [5.82, 6.59, 1.88], [4.95, 4.49, 2.64], [7.61, 0.24, 0.63], [2.06, 4.83, 5.27], [4.36, 0.47, 7.79], [5.84, 2.66, 1.31], [10.14, 8.21, 5.04], [7.51, 7.75, 10.52], [9.19, 8.88, 1.75], [4.38, 8.45, 6.75], [2.7, 2.41, 10.5], [6.03, 9.09, 1.87], [0.28, 8.3, 7.7], [5.35, 6.51, 10.04], [1.22, 9.69, 1.82], [4.96, 9.38, 10.01], [2.02, 7.64, 5.61], [2.11, 4.5, 2.29], [0.14, 0.83, 10.38], [5.42, 2.7, 7.2], [5.31, 4.95, 5.34], [8.12, 6.74, 7.73], [9.24, 2.14, 4.69], [4.06, 1.07, 5.4], [4.99, 4.01, 9.7], [10.4, 8.49, 10.15], [0.46, 5.71, 7.19], [2.21, 9.99, 9.76], [7.31, 5.02, 0.35], [1.82, 4.85, 9.21], [5.45, 0.72, 3.05], [6.37, 10.28, 5.41], [7.41, 5.8, 3.57], [6.78, 2.95, 4.13], [2.86, 7.22, 8.8], [3.52, 2.61, 3.59], [10.05, 3.29, 7.32], [5.57, 5.94, 7.86]], "Pb": [[7.86, 1.96, 9.43], [8.11, 8.5, 6.17], [9.53, 1.31, 2.44]], "Ti": [[0.88, 9.08, 5.92], [2.5, 0.99, 6.37], [1.9, 4.0, 0.4], [5.49, 5.87, 3.83], [5.5, 4.68, 0.85], [1.7, 3.39, 3.8], [5.4, 2.68, 3.12], [3.84, 7.93, 5.09], [7.1, 6.1, 9.16], [5.98, 9.46, 3.82], [9.03, 5.07, 7.28], [3.85, 5.6, 9.04], [6.04, 4.41, 6.91], [5.06, 7.94, 0.71], [2.63, 6.35, 2.09], [8.53, 9.27, 10.49], [5.65, 0.96, 6.55], [9.24, 1.82, 6.43], [1.77, 0.49, 0.63], [9.2, 4.8, 0.81], [0.34, 8.07, 1.55]]}}, "density": {"method": "The volume that VASP's r²SCAN+rVV10 gave after the learned potential's quench.", "known_error": "It was 4% from the measured density (root mean square) in 45 oxide glasses and dense films.", "g_per_cm3": 6.32}, "thermal_conductivity": {"method": "Calculated by the harmonic theory of Allen and Feldman, in r²SCAN+rVV10 without spin, by our plane-wave PAW DFT code. That relaxed the cell's atoms again at its volume, to 0.003 eV/Å, and found its force constants by perturbation theory, at 500 eV and Γ. They were interpolated to 4×4×4 wavevectors, with the long-ranged forces of the Born charges. A mode's diffusivity sums its couplings to the others by the heat flux, and we gave that sum's delta function a Gaussian's standard deviation of 1.2 meV, which is four spacings of the lower half of the modes. The modes have Bose–Einstein statistics, and the structure is frozen at every temperature. Anharmonicity, the long free paths of sound waves, any electrons' heat and a film's interfaces are left out.", "known_error": "It usually reads low, and it failed its check on films. For about 55 bulk oxide glasses at room temperature, it gave a median 0.8 of the measured value, and 0.65 to 1.1 for eight in ten. About a quarter of those were measured as diffusivities, which we multiplied by our own heat capacities. For 19 oxide and nitride films the median was 0.8 too, but that range was 0.5 to 1.6, and it predicted the changes between one laboratory's films no better than assuming none. In–Zn and In–Ga–Zn oxides read 0.45 to 0.75, and no oxide of Hf or Zr could be checked. Other temperatures are nearly unchecked, and the cold values can be much lower still, as Si₃N₄'s was at 100 K.", "at_300_k_w_per_m_k": 0.914, "along_x_y_and_z_at_300_k_w_per_m_k": [0.911, 0.871, 0.959], "by_temperature_w_per_m_k": {"100 K": 0.388, "150 K": 0.58, "200 K": 0.728, "250 K": 0.836, "300 K": 0.914, "400 K": 1.01, "500 K": 1.07, "600 K": 1.1}}, "dielectric_response": {"method": "Perturbation theory in r²SCAN+rVV10 by our DFT code, on a shifted 2×2×2 mesh, with the ions' part from the harmonic modes at Γ. One soft mode can dominate that part in a cell.", "known_error": "These weren't themselves checked against measurements. In 356 oxide cells both constants were a median 2% above those of a method in VASP, whose static constant erred by about 25% against measured oxides. That one was 1.6 to 1.8 times too high for five of nine films with much La or Zr, and only 0.4 to 0.6 of the four highest measured constants, those of Nb₂O₅, SrTa₂O₆, LaLuO₃ and a bismuth borate.", "electronic_dielectric_constant": 5.31, "static_dielectric_constant": 29.6, "mean_born_charges_e": {"Hf": 5.37, "O": -2.62, "Pb": 3.4, "Ti": 5.08}}, "run_times": ["r²SCAN+rVV10 relaxation, perturbation theory with a field and Allen–Feldman sums in our DFT code (99 atoms): 581 s on 16 vCPUs (AMD EPYC)."]}